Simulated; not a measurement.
{"material": "amorphous Hf₅₇Al₃₆Zr₇ oxide", "family": "amorphous high-κ oxides", "design": {"base": "Hf", "second": "Al", "second_percent": 36, "third": "Zr", "third_percent": 7, "fourth": null, "fourth_percent": 0, "nitrogen": 0}, "nominal_atomic_percent": {"Al": 12.77, "Hf": 20.21, "O": 64.54, "Zr": 2.48}, "method": "One cell of this glass, which learned potentials quenched from the melt and DFT then relaxed. One cell's values scatter about the glass's. Springs kept the hot anions from pairing. So fast a quench leaves more disorder than a real glass has, and the composition may really crystallise or unmix. VASP then calculated the cells in r²SCAN+rVV10 at one k-point, without spin. A cell counts as relaxed if no force is over 0.15 eV/Å. A learned potential proposes how the ions follow a strain or a field, and directions in which it slides are pinned. That can leave one cell's modulus a fifth too high. The moduli are Voigt's averages, an upper bound. Neighbours are counted within 1.32 times the cation's usual distance to its three nearest anions, and their means are over the cations. The mean bond length averages each kind of bond's median. The formation energy is from the elements' crystals and molecules, whose runs had their own cutoff and k-meshes, with no correction. The electrons' responses are plain r²SCAN's. The spectrum is of independent electrons on a finer mesh, with the empty bands raised by HSE06's shift. Tauc's line is fitted where α is 30,000 to 200,000 per cm, and no gap is given where it ends well below the cells' lowest transitions. The index is at 633 nm, from ε∞ in a finite field, with that spectrum's dispersion.", "check_against_measurements": {"summary": "Against measurements on dense films and bulk glasses of oxides and oxynitrides, this method's mean error, and its root-mean-square error in a change, were: density 1% low and 5% (45 cases); Young's modulus 18% low and 21% (29 cases); index 1% high and 3% (34 cases); dielectric constant κ 3% low and 37% (76 cases); Tauc gap 13% low and 23% (31 cases, and 1 with no value). Over amorphous materials of all sorts, they were 1% high and 2% for 50 bond lengths, and 1% high and 13% for 53 coordination numbers. No formation energy or thermal conductivity was compared.", "properties": {"density": {"bar": "met", "least_change_taken_as_resolved": "12%"}, "Young's modulus": {"bar": "missed, with an error in a change of 21% (23% among films), against a bar of 11% and 64% for predicting no change", "least_change_taken_as_resolved": "26%"}, "refractive index": {"bar": "missed, with an error in a change of 4.1% among films, against a bar of 3.5% and 19% for predicting no change", "least_change_taken_as_resolved": "7%"}, "dielectric constant κ": {"bar": "missed, with an error in a change of 37% (45% among films), against a bar of 15% and 90% for predicting no change", "least_change_taken_as_resolved": "57%"}, "Tauc gap": {"bar": "missed, with an error in a change of 23%, against a bar of 9% and 39% for predicting no change", "least_change_taken_as_resolved": "26%"}, "mean bond length": {"bar": "missed, with an error in a change of 2.7% among films, against a bar of 2% and 22% for predicting no change", "least_change_taken_as_resolved": "4%"}, "mean coordination number": {"bar": "missed, with an error in a change of 13% (15% among films), against a bar of 10% and 69% for predicting no change", "least_change_taken_as_resolved": "17%"}}}, "atoms_in_the_cell": {"Al": 12, "Hf": 20, "O": 64, "Zr": 3}, "density_g_per_cm3": 7.528, "youngs_modulus_gpa": 170.808, "mean_coordination": 5.943, "mean_bond_length_angstrom": 2.034, "formation_energy_ev_per_atom": -3.582, "static_dielectric_constant": 16.782, "refractive_index": 1.996, "tauc_gap_ev": 5.463, "bulk_modulus_gpa": 141.313, "shear_modulus_gpa": 65.769, "electronic_dielectric_constant": 3.881, "hse06_gap_between_levels_at_gamma_ev": 5.549, "failures": [], "structure_from_the_learned_potential": {"cubic_cell_side_angstrom": 10.479, "positions_angstrom": {"Al": [[2.529, 7.858, 9.336], [7.074, 4.935, 3.18], [5.344, 7.607, 8.435], [1.419, 3.069, 2.622], [10.203, 5.572, 2.566], [2.281, 0.251, 2.417], [7.505, 9.82, 9.28], [4.294, 4.551, 7.692], [0.659, 8.336, 1.428], [9.734, 4.001, 5.272], [3.656, 1.931, 4.687], [5.359, 6.756, 5.604]], "Hf": [[1.749, 7.787, 4.235], [7.335, 2.268, 4.324], [7.827, 7.154, 0.944], [5.756, 4.627, 10.227], [8.153, 6.53, 7.639], [10.37, 9.003, 7.38], [3.521, 1.954, 10.141], [2.602, 4.737, 5.123], [0.696, 5.656, 7.513], [1.982, 2.238, 7.492], [4.464, 6.417, 2.366], [0.323, 0.625, 4.967], [5.219, 9.81, 4.015], [3.204, 9.557, 6.577], [6.632, 1.9, 1.175], [2.031, 5.04, 10.407], [9.334, 4.042, 10.243], [5.54, 1.768, 7.08], [10.252, 1.075, 10.134], [8.73, 1.364, 7.291]], "O": [[7.352, 2.481, 6.44], [7.403, 3.465, 0.11], [9.033, 7.755, 6.204], [9.256, 2.458, 8.87], [6.631, 6.116, 6.601], [5.67, 5.844, 3.92], [0.367, 4.284, 3.646], [1.154, 9.209, 5.674], [6.172, 8.218, 4.931], [0.392, 0.974, 7.154], [9.724, 9.856, 3.706], [6.953, 0.526, 8.009], [0.153, 10.179, 1.08], [5.945, 0.168, 2.201], [0.243, 5.168, 0.953], [5.386, 0.834, 10.208], [7.059, 0.133, 4.592], [9.149, 10.192, 6.106], [3.667, 0.62, 3.465], [7.038, 8.213, 8.365], [4.673, 8.372, 2.353], [1.864, 9.024, 8.172], [4.08, 5.574, 6.176], [9.344, 5.035, 6.75], [3.666, 1.13, 8.114], [1.078, 3.851, 6.282], [5.107, 5.876, 8.756], [8.482, 5.65, 2.283], [3.084, 0.31, 0.847], [6.812, 8.838, 0.257], [2.849, 3.265, 3.783], [1.391, 6.381, 5.714], [1.822, 9.077, 2.654], [3.047, 3.759, 8.929], [4.236, 8.368, 9.646], [6.213, 5.844, 1.387], [7.786, 8.365, 2.757], [8.178, 1.454, 2.601], [8.074, 0.586, 0.172], [4.453, 8.025, 7.01], [10.066, 2.6, 0.908], [6.481, 3.309, 2.744], [3.574, 3.207, 6.433], [5.54, 3.411, 8.334], [1.095, 1.391, 3.128], [8.161, 4.218, 4.426], [0.485, 4.405, 9.052], [1.782, 7.47, 0.377], [2.311, 1.114, 5.669], [8.004, 5.828, 9.71], [2.863, 6.131, 3.57], [4.907, 3.075, 0.65], [3.507, 8.644, 4.772], [9.497, 8.066, 0.758], [3.845, 5.545, 0.676], [9.529, 2.2, 5.25], [5.384, 2.287, 4.967], [2.345, 6.243, 8.622], [9.295, 10.045, 8.76], [1.546, 1.614, 9.43], [2.224, 3.266, 1.048], [0.308, 7.165, 2.921], [10.175, 7.201, 8.303], [4.766, 0.133, 5.956]], "Zr": [[4.883, 9.641, 0.709], [8.115, 8.872, 4.783], [8.655, 10.06, 1.953]]}}, "structure_relaxed_by_dft": {"cubic_cell_side_angstrom": 10.462, "positions_angstrom": {"Al": [[2.548, 7.849, 9.325], [7.048, 4.932, 3.113], [5.365, 7.569, 8.373], [1.221, 3.03, 2.434], [10.197, 5.586, 2.607], [2.279, 0.254, 2.411], [7.509, 9.828, 9.275], [4.284, 4.536, 7.651], [0.655, 8.331, 1.442], [9.695, 4.012, 5.251], [3.608, 1.97, 4.623], [5.328, 6.751, 5.587]], "Hf": [[1.737, 7.79, 4.25], [7.319, 2.278, 4.309], [7.805, 7.152, 0.945], [5.762, 4.611, 10.204], [8.162, 6.508, 7.638], [10.356, 9.015, 7.388], [3.521, 1.934, 10.097], [2.56, 4.705, 5.06], [0.715, 5.652, 7.509], [1.984, 2.226, 7.455], [4.452, 6.407, 2.365], [0.305, 0.628, 4.949], [5.215, 9.818, 4.017], [3.2, 9.554, 6.575], [6.611, 1.896, 1.172], [2.069, 5.017, 10.38], [9.336, 4.091, 10.335], [5.52, 1.744, 7.038], [10.242, 1.098, 10.177], [8.726, 1.41, 7.314]], "O": [[7.324, 2.49, 6.427], [7.421, 3.461, 0.155], [9.032, 7.754, 6.217], [9.251, 2.487, 8.949], [6.6, 6.164, 6.622], [5.659, 5.842, 3.91], [0.334, 4.288, 3.682], [1.13, 9.204, 5.681], [6.143, 8.211, 4.914], [0.382, 0.996, 7.115], [9.684, 9.818, 3.715], [6.96, 0.547, 8.01], [0.123, 10.155, 1.102], [5.978, 0.14, 2.185], [0.369, 5.125, 1.057], [5.38, 0.816, 10.186], [7.071, 0.137, 4.558], [9.11, 10.197, 6.129], [3.663, 0.621, 3.443], [7.053, 8.214, 8.373], [4.659, 8.359, 2.348], [1.873, 9.013, 8.17], [4.063, 5.536, 6.129], [9.328, 5.034, 6.731], [3.657, 1.101, 8.083], [1.078, 3.837, 6.303], [5.106, 5.845, 8.729], [8.508, 5.548, 2.176], [3.076, 0.303, 0.835], [6.833, 8.856, 0.276], [2.758, 3.261, 3.703], [1.375, 6.359, 5.696], [1.818, 9.067, 2.657], [2.998, 3.743, 8.84], [4.266, 8.337, 9.605], [6.225, 5.809, 1.421], [7.762, 8.287, 2.764], [8.178, 1.473, 2.597], [8.071, 0.607, 0.195], [4.433, 7.978, 6.972], [10.175, 2.638, 1.047], [6.441, 3.298, 2.741], [3.58, 3.165, 6.36], [5.489, 3.371, 8.338], [1.073, 1.371, 3.116], [8.122, 4.248, 4.403], [0.44, 4.46, 9.095], [1.803, 7.475, 0.389], [2.318, 1.089, 5.636], [8.015, 5.805, 9.698], [2.848, 6.14, 3.552], [4.908, 3.062, 0.626], [3.487, 8.659, 4.758], [9.496, 8.016, 0.758], [3.88, 5.536, 0.65], [9.496, 2.214, 5.24], [5.36, 2.203, 4.913], [2.36, 6.237, 8.606], [9.307, 10.08, 8.78], [1.531, 1.586, 9.394], [2.277, 3.22, 0.974], [0.278, 7.185, 2.948], [10.167, 7.199, 8.293], [4.812, 0.073, 5.989]], "Zr": [[4.869, 9.606, 0.699], [8.089, 8.853, 4.809], [8.58, 10.032, 1.985]]}}, "run_times": ["melt and quench on the learned potential PET-MAD-S 1.6 (with VASP's single points, to correct its pressure), 6 runs (99 to 104 atoms): 6,764 to 10,168 s each on 4 vCPUs (AMD EPYC).", "r²SCAN+rVV10 relaxation in VASP, 6 runs (99 to 104 atoms): 363 to 1,380 s each on 16 vCPUs (AMD EPYC, Intel Xeon).", "r²SCAN response to a field in VASP, 4 runs (99 to 104 atoms): 1,515 to 2,957 s each on 16 vCPUs (AMD EPYC).", "r²SCAN+rVV10 force constants in VASP, 4 runs (99 to 104 atoms): 674 to 920 s each on 16 vCPUs (AMD EPYC, Intel Xeon).", "r²SCAN+rVV10 elastic constants in VASP, 6 runs (99 to 104 atoms): 789 to 1,948 s each on 16 vCPUs (AMD EPYC, Intel Xeon).", "HSE06 levels in VASP, 4 runs (99 to 104 atoms): 140 to 314 s each on 16 vCPUs (AMD EPYC, Intel Xeon).", "r²SCAN optical spectrum in VASP, 4 runs (99 to 104 atoms): 395 to 985 s each on 16 vCPUs (AMD EPYC, Intel Xeon).", "r²SCAN response to a field in VASP (again, by damped steps, as the Born charges had missed their sum rule) (104 atoms): 3,103 s on 16 vCPUs (Intel Xeon)."]}